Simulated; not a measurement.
{"formula": "C9H7NO", "space_group": "P2_1/c", "property": "electric field gradients and quadrupole couplings", "method": {"name": "r²SCAN+rVV10", "program": "dft", "known_error": "In our tests on 74 crystals, 83 quadrupole couplings of various elements lay typically 10% from the measured ones, and within 25% four times in five, though small ones can be far off."}, "notes": ["The gradients are for atoms at rest. Vzz is the tensor's principal value of largest size. A coupling is the size of eQVzz/h, for the isotope's tabulated quadrupole moment Q (Stone, IAEA, INDC(NDS)-0833, 2021). A site's number counts its element's sites in the structure's order.", "Our tests had no ²H, and no ¹⁴N in a molecule. Where water or a CH₃, NH₃ or NH₄ group turns, a measured coupling is an average, and can be far smaller.", "The remaining notes are on the crystal's structure and ground state.", "In a crystal of molecules, the gap in r²SCAN+rVV10 was typically 35 to 45% narrower than by G₀W₀ in our tests."], "caution": "Some of these results are doubtful; see the notes after them.", "values": {"sites": {"C1": {"Vzz_1e21_V_per_m2": 2.55, "asymmetry": 0.22}, "C2": {"Vzz_1e21_V_per_m2": 2.67, "asymmetry": 0.19}, "C3": {"Vzz_1e21_V_per_m2": 2.37, "asymmetry": 0.82}, "C4": {"Vzz_1e21_V_per_m2": 3.08, "asymmetry": 0.11}, "C5": {"Vzz_1e21_V_per_m2": 3.06, "asymmetry": 0.11}, "C6": {"Vzz_1e21_V_per_m2": 1.76, "asymmetry": 0.09}, "C7": {"Vzz_1e21_V_per_m2": 2.94, "asymmetry": 0.04}, "C8": {"Vzz_1e21_V_per_m2": -4.0, "asymmetry": 0.13}, "C9": {"Vzz_1e21_V_per_m2": -3.69, "asymmetry": 0.55}, "H1": {"Vzz_1e21_V_per_m2": 2.81, "asymmetry": 0.08, "isotope": "2H", "quadrupole_coupling_size_MHz": 0.195, "highest_NQR_line_MHz": 0.15}, "H2": {"Vzz_1e21_V_per_m2": 2.89, "asymmetry": 0.08, "isotope": "2H", "quadrupole_coupling_size_MHz": 0.2, "highest_NQR_line_MHz": 0.154}, "H3": {"Vzz_1e21_V_per_m2": 2.88, "asymmetry": 0.06, "isotope": "2H", "quadrupole_coupling_size_MHz": 0.199, "highest_NQR_line_MHz": 0.152}, "H4": {"Vzz_1e21_V_per_m2": 2.83, "asymmetry": 0.05, "isotope": "2H", "quadrupole_coupling_size_MHz": 0.196, "highest_NQR_line_MHz": 0.149}, "H5": {"Vzz_1e21_V_per_m2": 2.71, "asymmetry": 0.09, "isotope": "2H", "quadrupole_coupling_size_MHz": 0.187, "highest_NQR_line_MHz": 0.145}, "H6": {"Vzz_1e21_V_per_m2": 2.88, "asymmetry": 0.05, "isotope": "2H", "quadrupole_coupling_size_MHz": 0.199, "highest_NQR_line_MHz": 0.152}, "H7": {"Vzz_1e21_V_per_m2": 2.54, "asymmetry": 0.17, "isotope": "2H", "quadrupole_coupling_size_MHz": 0.175, "highest_NQR_line_MHz": 0.139}, "O": {"Vzz_1e21_V_per_m2": 13.3, "asymmetry": 0.3, "isotope": "17O", "quadrupole_coupling_size_MHz": 8.25, "highest_NQR_line_MHz": 2.43}, "N": {"Vzz_1e21_V_per_m2": -5.98, "asymmetry": 0.43, "Vzz_axis": "towards a neighbouring C", "isotope": "14N", "quadrupole_coupling_size_MHz": 2.96, "highest_NQR_line_MHz": 2.53}}}, "structure": {"cell": {"a": 8.401, "b": 11.398, "c": 7.892, "beta": 113.15}, "sites": [["C", "4e", 0.0006, 0.0357, 0.2429], ["C", "4e", 0.0437, 0.7161, 0.1232], ["C", "4e", 0.0638, 0.1215, 0.3804], ["C", "4e", 0.1662, 0.5434, 0.3913], ["C", "4e", 0.2099, 0.7242, 0.2594], ["C", "4e", 0.239, 0.1137, 0.5255], ["C", "4e", 0.2724, 0.6378, 0.3938], ["C", "4e", 0.3151, 0.2158, 0.6247], ["C", "4e", 0.334, 0.0132, 0.5744], ["H", "4e", -0.0019, 0.7171, 0.5167], ["H", "4e", 0.0819, 0.5374, 0.7398], ["H", "4e", 0.2128, 0.0247, 0.9949], ["H", "4e", 0.292, 0.7028, 0.7575], ["H", "4e", 0.2794, 0.5703, 0.012], ["H", "4e", 0.4023, 0.6434, 0.4993], ["H", "4e", 0.4612, 0.0692, 0.2718], ["O", "4e", 0.4937, 0.013, 0.6997], ["N", "4e", 0.3768, 0.2005, 0.2077]], "relaxed_in": "r²SCAN+rVV10", "starting_structure": "a measured one from the Crystallography Open Database"}, "ground_state": {"method": "r²SCAN+rVV10", "program": "dft", "energy_above_hull_meV_per_atom": 247, "magnetic_order": "none"}, "notes_on_the_results": {"notes": ["By Löwdin's projections, N's p orbital along the axis of Vzz holds 1.45 electrons, and the two across it 1.17 each on average. These counts move charge from anions to cations, so they compare only between sites with like neighbours, and to about 0.03 electron. In our tests such counts followed large changes of a gradient, but not always those of about 10%.", "Where the asymmetry is near 1, Vzz's sign and axis say little.", "The remaining notes are on the crystal's structure and ground state.", "Its volume ends 7% smaller than in the measured structure from which it began. The calculation leaves out thermal and zero-point expansion."]}, "run_times": {"this_property": ["r²SCAN+rVV10 single point with electric field gradients (72 atoms, 60 k-points): 32 s on 16 vCPUs (Intel Xeon).", "r²SCAN+rVV10 single point (72 atoms, 60 k-points): 55 s on 16 vCPUs (Intel Xeon).", "Together these used 23 vCPU-minutes."]}}